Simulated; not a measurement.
{"material": "amorphous Ta₀.₇Al₀.₃O₂.₂ on GaN", "family": "amorphous insulators on GaN and silicon carbide", "design": {"channel": "GaN", "host": "Ta", "guest": "Al", "share": 0.3, "nitrogen": 0}, "what": "one cell of amorphous Ta₀.₇Al₀.₃O₂.₂", "formula": "Al9Ta21O66", "method": "Quenched from the melt with the learned potential PET-MAD, which also gave the vibrations, and relaxed with its cell in r²SCAN (our DFT code). The gap with vibrations is from one snapshot, so its difference from the gap at rest is noisy. A gap is at Γ. It passes over one filled level for every 20 anions, and up to as many empty ones that are spread over fewer than ten atoms. The optical permittivity is from r²SCAN in VASP.", "check_against_measurements": {"summary": "Barriers for holes were compared with 18 photoemission values from three groups, mostly of simple oxides on GaN. A change of insulator within one group's values was 0.63 eV off, against 1.03 eV for predicting no change, but among the metal oxides alone it was hardly better than predicting no change. Barriers for electrons failed the same check (1.6 eV off, no better than no change), and oxynitrides, the interface's own dipole and the other properties are unchecked.", "properties": {"barrier for holes": {"bar": "missed, with an error in a change of 0.63 eV, where 0.5 was allowed and predicting no change gives 1.03", "least_change_taken_as_resolved": "0.65 eV"}}, "failed": {"barrier for electrons": "an error in a change of 1.63 eV, against a bar of 0.50 and 1.60 for predicting no change"}}, "known_limit": "Against 12 measured cases on GaN and SiC, ten of this method's conduction edges were within about 0.8 eV, as often high as low. MgO's was about 3 eV too low, and that of an oxide of Al and Ti 1.5 eV too high. So a change in the barrier for electrons between insulators was no better than predicting none.", "caveats": ["By our own rule, a cell is partly crystallised if its cations' strongest Bragg peak is over half a perfect crystal's. Glassy ones have 0.15 to 0.4 of it, and some lie between.", "The hybrid's gaps of these glasses can miss those of real films by about 2 eV either way. Silica's is 9.9 eV against a measured 8.9 (Afanas'ev and Stesmans, 2000), and MgO's barriers on GaN are 2.3 eV for holes and 0.1 for electrons, against a measured 1.2 and 2.8 (Supardan and colleagues, 2019)."], "quench_ps": 13.8, "partly_crystallised": false, "density_g_cm3": 5.7, "optical_permittivity_zz": 3.198, "gap_ev": {"r2scan": 4.191, "hse06": 5.305, "dielectric_dependent_pbe0": 6.679, "dielectric_dependent_pbe0_with_vibrations": 6.33}, "cations": {"Al": {"anions_around": 4.222, "median_bond_angstrom": 1.776}, "Ta": {"anions_around": 5.476, "median_bond_angstrom": 1.95}}, "largest_force_left_ev_angstrom": 0.022, "structure_from_learned_potential": {"lattice_angstrom": [[11.369, 0.0, 0.0], [0.0, 11.369, 0.0], [0.0, 0.0, 11.369]], "sites_fractional": [["O", 0.2312, 0.9033, 0.3], ["Al", 0.2426, 0.0635, 0.272], ["O", 0.9532, 0.5704, 0.233], ["O", 0.0571, 0.0939, 0.9182], ["Ta", 0.8988, 0.0952, 0.8801], ["O", 0.0983, 0.0716, 0.3759], ["O", 0.3135, 0.8074, 0.0729], ["Ta", 0.5116, 0.4838, 0.6226], ["O", 0.6298, 0.5854, 0.0459], ["O", 0.1074, 0.6641, 0.3539], ["O", 0.8456, 0.0233, 0.5495], ["O", 0.1415, 0.8602, 0.8311], ["O", 0.2492, 0.7538, 0.5021], ["O", 0.6042, 0.0899, 0.1737], ["Al", 0.3422, 0.647, 0.4388], ["Ta", 0.7971, 0.8424, 0.2934], ["O", 0.9648, 0.5204, 0.008], ["O", 0.6164, 0.0344, 0.5216], ["Ta", 0.1083, 0.496, 0.3239], ["O", 0.7685, 0.8928, 0.1339], ["O", 0.27, 0.9906, 0.6126], ["O", 0.2645, 0.5093, 0.4139], ["Ta", 0.5923, 0.0598, 0.3646], ["Ta", 0.7086, 0.9837, 0.6594], ["Ta", 0.2198, 0.7656, 0.9411], ["O", 0.6389, 0.3962, 0.1685], ["O", 0.9599, 0.4704, 0.4261], ["O", 0.2464, 0.6131, 0.8943], ["O", 0.8779, 0.2448, 0.8202], ["O", 0.5755, 0.3569, 0.7022], ["O", 0.9892, 0.3522, 0.2166], ["O", 0.4796, 0.6472, 0.5185], ["Ta", 0.0177, 0.1938, 0.265], ["Al", 0.2383, 0.1376, 0.6403], ["O", 0.2968, 0.2605, 0.5677], ["Ta", 0.7351, 0.3029, 0.7417], ["O", 0.0782, 0.1429, 0.633], ["O", 0.8407, 0.9801, 0.7759], ["Ta", 0.196, 0.2157, 0.922], ["O", 0.0518, 0.8992, 0.5291], ["O", 0.6586, 0.5664, 0.6237], ["O", 0.5438, 0.2591, 0.0139], ["O", 0.5463, 0.8078, 0.1511], ["O", 0.145, 0.1408, 0.1775], ["Ta", 0.8166, 0.5482, 0.3377], ["O", 0.6925, 0.151, 0.7142], ["O", 0.5955, 0.7901, 0.916], ["O", 0.474, 0.9497, 0.3383], ["Ta", 0.5897, 0.4196, 0.0011], ["Ta", 0.1332, 0.8184, 0.4091], ["Ta", 0.4673, 0.1195, 0.0679], ["O", 0.7045, 0.3961, 0.887], ["O", 0.4486, 0.4676, 0.9386], ["O", 0.1594, 0.4935, 0.1687], ["O", 0.4747, 0.4045, 0.4821], ["Al", 0.8784, 0.3432, 0.4728], ["Ta", 0.5806, 0.3894, 0.3208], ["O", 0.0806, 0.3049, 0.9958], ["Al", 0.0496, 0.4163, 0.0875], ["O", 0.3282, 0.169, 0.3506], ["Ta", 0.0007, 0.0607, 0.518], ["Al", 0.3228, 0.4836, 0.8491], ["O", 0.248, 0.3485, 0.8394], ["O", 0.8931, 0.1202, 0.1967], ["Ta", 0.648, 0.6946, 0.5103], ["Al", 0.7595, 0.0544, 0.1459], ["O", 0.3821, 0.521, 0.7106], ["Al", 0.2514, 0.9451, 0.7568], ["Ta", 0.9429, 0.66, 0.0813], ["Ta", 0.667, 0.7419, 0.0502], ["O", 0.5904, 0.2268, 0.3684], ["O", 0.3775, 0.7109, 0.3026], ["O", 0.9555, 0.8424, 0.3233], ["O", 0.4234, 0.3743, 0.2768], ["Ta", 0.3989, 0.8462, 0.2169], ["O", 0.8276, 0.7231, 0.9852], ["O", 0.6591, 0.8018, 0.3789], ["Ta", 0.3169, 0.3191, 0.4137], ["O", 0.3199, 0.1973, 0.0244], ["O", 0.7469, 0.0075, 0.3189], ["O", 0.6385, 0.5556, 0.3584], ["O", 0.3537, 0.854, 0.8377], ["Al", 0.5002, 0.8948, 0.8582], ["O", 0.8171, 0.6586, 0.4555], ["O", 0.3623, 0.0234, 0.1665], ["O", 0.496, 0.0143, 0.9556], ["O", 0.7882, 0.0891, 0.9978], ["O", 0.8186, 0.3535, 0.6122], ["O", 0.7665, 0.386, 0.3726], ["O", 0.0792, 0.7422, 0.0421], ["O", 0.7856, 0.6855, 0.2086], ["O", 0.5722, 0.9522, 0.7402], ["O", 0.1548, 0.3295, 0.3658], ["O", 0.2528, 0.1059, 0.7969], ["O", 0.6955, 0.8133, 0.6097], ["O", 0.9413, 0.2107, 0.4301]]}, "structure_after_r2scan": {"lattice_angstrom": [[11.116, -0.301, 0.061], [-0.301, 11.306, 0.004], [0.061, 0.004, 11.828]], "sites_fractional": [["O", 0.2298, 0.901, 0.2996], ["Al", 0.2423, 0.061, 0.2744], ["O", 0.9534, 0.5681, 0.236], ["O", 0.0496, 0.1005, 0.9086], ["Ta", 0.8876, 0.1002, 0.8755], ["O", 0.0958, 0.0702, 0.376], ["O", 0.3169, 0.8089, 0.0718], ["Ta", 0.5091, 0.4788, 0.6164], ["O", 0.6241, 0.591, 0.0459], ["O", 0.1046, 0.6618, 0.3587], ["O", 0.8405, 0.0129, 0.546], ["O", 0.1397, 0.8559, 0.8425], ["O", 0.2546, 0.7581, 0.4975], ["O", 0.6066, 0.0869, 0.1716], ["Al", 0.3418, 0.6496, 0.4351], ["Ta", 0.7992, 0.8424, 0.289], ["O", 0.963, 0.5107, 0.0208], ["O", 0.6108, 0.0388, 0.5146], ["Ta", 0.111, 0.4933, 0.323], ["O", 0.7743, 0.894, 0.1339], ["O", 0.2701, 0.9854, 0.6255], ["O", 0.2632, 0.5079, 0.4161], ["Ta", 0.5951, 0.0588, 0.3603], ["Ta", 0.697, 0.9911, 0.6505], ["Ta", 0.2228, 0.7628, 0.9432], ["O", 0.6399, 0.4044, 0.1667], ["O", 0.9605, 0.4693, 0.4245], ["O", 0.2503, 0.6111, 0.895], ["O", 0.8668, 0.252, 0.8237], ["O", 0.5708, 0.3576, 0.6993], ["O", 0.9968, 0.355, 0.223], ["O", 0.4789, 0.6431, 0.5123], ["Ta", 0.0214, 0.1954, 0.2714], ["Al", 0.238, 0.1325, 0.6465], ["O", 0.2924, 0.2572, 0.5679], ["Ta", 0.7337, 0.3122, 0.7361], ["O", 0.0756, 0.1348, 0.6314], ["O", 0.8244, 0.991, 0.7693], ["Ta", 0.197, 0.2162, 0.9199], ["O", 0.0501, 0.8966, 0.5266], ["O", 0.6608, 0.5638, 0.6119], ["O", 0.5485, 0.2618, 0.0211], ["O", 0.5483, 0.8084, 0.152], ["O", 0.1486, 0.1426, 0.1867], ["Ta", 0.8195, 0.5502, 0.3436], ["O", 0.6877, 0.1604, 0.6989], ["O", 0.6035, 0.7999, 0.9208], ["O", 0.4732, 0.9448, 0.3338], ["Ta", 0.5918, 0.4249, 0.9981], ["Ta", 0.1335, 0.8164, 0.4119], ["Ta", 0.4702, 0.117, 0.0685], ["O", 0.7005, 0.4055, 0.8804], ["O", 0.449, 0.4623, 0.9352], ["O", 0.1676, 0.501, 0.1744], ["O", 0.4759, 0.396, 0.4805], ["Al", 0.8747, 0.3401, 0.4722], ["Ta", 0.5801, 0.39, 0.3127], ["O", 0.0964, 0.3046, 0.0101], ["Al", 0.0579, 0.4164, 0.0944], ["O", 0.3282, 0.163, 0.3598], ["Ta", 0.9995, 0.0563, 0.5152], ["Al", 0.3266, 0.4861, 0.8454], ["O", 0.2458, 0.349, 0.8346], ["O", 0.8941, 0.1282, 0.1941], ["Ta", 0.65, 0.6969, 0.5077], ["Al", 0.7613, 0.0545, 0.1429], ["O", 0.3867, 0.5225, 0.7107], ["Al", 0.2523, 0.9441, 0.7658], ["Ta", 0.9422, 0.6528, 0.0883], ["Ta", 0.6698, 0.7493, 0.0507], ["O", 0.5867, 0.2242, 0.3542], ["O", 0.3727, 0.709, 0.2995], ["O", 0.9587, 0.8469, 0.3232], ["O", 0.417, 0.3744, 0.2812], ["Ta", 0.3971, 0.8438, 0.2143], ["O", 0.8326, 0.7207, 0.9938], ["O", 0.6609, 0.7995, 0.3786], ["Ta", 0.3152, 0.3132, 0.4183], ["O", 0.3216, 0.185, 0.015], ["O", 0.7491, 0.0074, 0.3143], ["O", 0.6397, 0.5552, 0.355], ["O", 0.3556, 0.8553, 0.8445], ["Al", 0.5064, 0.8986, 0.8629], ["O", 0.8222, 0.6638, 0.4545], ["O", 0.3621, 0.0252, 0.1702], ["O", 0.5044, 0.0157, 0.9585], ["O", 0.7862, 0.0841, 0.9976], ["O", 0.8252, 0.3583, 0.6112], ["O", 0.7602, 0.3856, 0.3803], ["O", 0.0836, 0.7366, 0.0485], ["O", 0.7888, 0.6861, 0.2102], ["O", 0.5629, 0.9529, 0.7381], ["O", 0.1525, 0.324, 0.3654], ["O", 0.2529, 0.106, 0.7979], ["O", 0.6851, 0.8178, 0.606], ["O", 0.9368, 0.2076, 0.431]]}, "run_times": ["r²SCAN and HSE06 on the channel's crystal in our DFT code (4 atoms): 11 s on 16 vCPUs (Intel Xeon).", "melt, quench and vibrations of the glass with PET-MAD, 6 runs (96 atoms): 1,826 to 2,094 s each on 4 vCPUs (AMD EPYC).", "r²SCAN relaxation of the glass in our DFT code, 6 runs (96 atoms): 164 to 780 s each on 16 vCPUs (AMD EPYC).", "levels of the glass in our DFT code, once with HSE06 and twice with dielectric-dependent PBE0, 6 runs (96 atoms): 174 to 640 s each on 16 vCPUs (AMD EPYC, Intel Xeon).", "melt and quench of the insulator on the channel with PET-MAD, 10 runs (286 atoms): 1,157 to 2,018 s each on 16 vCPUs (AMD EPYC).", "r²SCAN relaxation of the stack in our DFT code, 10 runs (376 atoms): 320 to 786 s each on 16 vCPUs (AMD EPYC, Intel Xeon)."]}